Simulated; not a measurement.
{"formula": "Zn3BeO4", "space_group": "I-42m", "property": "Raman spectrum", "method": {"name": "harmonic modes at Γ, from force constants, Born charges and Raman tensors by perturbation theory in r²SCAN, with Placzek's formula for a powder's areas at 532 nm and 300 K, off resonance", "program": "The DFT code, with our own scripts for the modes, their symmetries and their areas", "known_error": "In our tests on 40 insulators, half of 110 measured Raman lines were met within 1.4%, and nine in ten within 7%; the line of largest area was the one that is measured strongest in 8 of 10 crystals (whose spectra we took from memory), and no efficiency was set against a measured one."}, "notes": ["Strongest means of largest area. Widths aren't calculated, and a narrow line may stand taller.", "Only a few kinds of bond are examined in naming a mode's motion, so it may also stretch others.", "Stability away from Γ wasn't calculated.", "The remaining notes are on the crystal's structure and ground state.", "The gap of an oxide of Zn, Cd, In or tetravalent Sn in r²SCAN is often half the real one."], "caution": "Some of these results are doubtful; see the notes after them.", "values": {"lines_allowed_by_symmetry": 14, "strongest_line_cm-1": 612, "strongest_line_percent_of_area": 43, "strongest_line_efficiency_1e-9_per_cm_per_sr": 49, "total_efficiency_1e-9_per_cm_per_sr": 120, "lines": [{"frequency_cm-1": 145, "symmetry": "E", "area_percent_of_strongest": "<1", "kinetic_energy_and_motion": "Zn 89%"}, {"frequency_cm-1": 163, "symmetry": "B1", "area_percent_of_strongest": 2, "kinetic_energy_and_motion": "Zn 94%"}, {"frequency_cm-1": 189, "symmetry": "B2", "area_percent_of_strongest": 3, "kinetic_energy_and_motion": "Zn 88%"}, {"frequency_cm-1": 204, "symmetry": "E", "area_percent_of_strongest": 13, "kinetic_energy_and_motion": "Zn 92%"}, {"frequency_cm-1": 357, "symmetry": "E", "area_percent_of_strongest": 5, "kinetic_energy_and_motion": "O 61%, Zn 31%; shifts BeO₄ groups"}, {"frequency_cm-1": 371, "symmetry": "B2", "area_percent_of_strongest": 3, "kinetic_energy_and_motion": "O 60%, Zn 35%; shifts BeO₄ groups"}, {"frequency_cm-1": 465, "symmetry": "E", "area_percent_of_strongest": 1, "kinetic_energy_and_motion": "O 90%; turns BeO₄ groups"}, {"frequency_cm-1": 519, "symmetry": "B2", "area_percent_of_strongest": 13, "kinetic_energy_and_motion": "O 95%; bends BeO₄ groups"}, {"frequency_cm-1": 528, "symmetry": "E", "area_percent_of_strongest": 28, "kinetic_energy_and_motion": "O 94%; bends BeO₄ groups"}, {"frequency_cm-1": 540, "symmetry": "A1", "area_percent_of_strongest": 24, "kinetic_energy_and_motion": "O 100%; bends BeO₄ groups"}, {"frequency_cm-1": 564, "symmetry": "B1", "area_percent_of_strongest": 9, "kinetic_energy_and_motion": "O 94%; bends BeO₄ groups"}, {"frequency_cm-1": 612, "symmetry": "A1", "area_percent_of_strongest": 100, "kinetic_energy_and_motion": "O 100%; stretches Be–O symmetrically"}, {"frequency_cm-1": 658, "symmetry": "E", "area_percent_of_strongest": 22, "kinetic_energy_and_motion": "Be 86%; stretches Be–O antisymmetrically"}, {"frequency_cm-1": 673, "symmetry": "B2", "area_percent_of_strongest": 12, "kinetic_energy_and_motion": "Be 86%; stretches Be–O antisymmetrically"}], "optical_modes_by_where_symmetry_allows_them": {"Raman": "2A1 + 2B1", "Raman and infrared": "4B2 + 6E", "neither Raman nor infrared": "A2"}, "mean_electronic_permittivity": 3.89}, "structure": {"cell": {"a": 4.375, "c": 8.617}, "sites": [["Zn", "2a", 0, 0, 0], ["Zn", "4d", 0, 0.5, 0.25], ["Be", "2b", 0, 0, 0.5], ["O", "8i", 0.2196, 0.2196, 0.3884]], "relaxed_in": "r²SCAN", "starting_structure": "a calculated one from the Materials Project"}, "ground_state": {"method": "r²SCAN", "program": "dft", "energy_above_hull_meV_per_atom": 39, "magnetic_order": "none"}, "notes_on_the_results": {"notes": ["In the vibration at 612 cm⁻¹, with the largest move of an atom taken as 0.1 Å, the first-order changes of length include +0.10 Å for Be–O (1.66 Å long) and −0.05 to −0.02 Å for Zn–O (1.96 to 1.98 Å long, and changing most at 1.96).", "With a least direct gap of only 2.14 eV in r²SCAN, the Raman strengths are rough, and in our test a gap of 1.2 eV gave ZnO the wrong strongest line. They grow fast as a gap narrows, so any error in the gap shows in them, and a laser of 2.33 eV that is near the real gap, or above it, gives other strengths, by resonance.", "Polar modes are given at their transverse frequencies, with only the Raman area that is scattered within about 15 cm⁻¹ of those. Their longitudinal and oblique waves scatter at other frequencies, up to 789 cm⁻¹, and are left out of the lines, the total and the shares.", "The remaining notes are on the crystal's structure and ground state.", "Another structure of this formula, one from Alexandria in space group Pmn2_1, lies 16 meV per atom below the crystal."]}, "run_times": {"this_property": ["r²SCAN DFPT Γ-point phonons, permittivity and Born charges with their ground state (8 atoms, 200 k-points, further k-points of its own for the field's response): 33 s on 4 vCPUs (AMD EPYC 9R45).", "r²SCAN DFPT Raman tensors and χ⁽²⁾ with their ground state (8 atoms, 6×6×6 k-mesh, further k-points of its own for the field's response): 52 s on 16 vCPUs (AMD EPYC).", "Together these used 16 vCPU-minutes."]}}